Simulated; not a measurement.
{"formula": "Sc9GaAl2", "space_group": "P4/mmm", "property": "relaxed structure and formation energy", "method": {"name": "r²SCAN", "program": "dft", "known_error": "On alloys and other crystals with few anions or none in our tests, it missed measured formation enthalpies by 0.05 eV per atom and volumes by 1.5% on average. Its competing phases and elements may have used any of our builds. Put on one zero, their energies agreed within 0.13 meV per atom in nine of ten, but about one magnetic run in fifty ended in another state."}, "notes": ["A learned potential took the relaxation's first steps, and DFT finished it. No distortion of lower symmetry was looked for, except any that an order of spins or orbitals brings, so the crystal may be unstable against one.", "The hull is built from a list of measured and predicted phases of these elements, in the same method. Most of those were relaxed by a learned potential and then loosely by DFT, which in a few left the potential's cell as it was.", "In our tests the cohesive energies of 22 transition metals missed by 0.4 eV per atom on average, and a compound carries its elements' errors in proportion.", "The states at the Fermi level are averaged over about 0.1 eV.", "A label such as Sc1 counts that element's sites, in the structure's order.", "The formation energy is relative to hcp Sc (ferromagnetic in r²SCAN, unlike the real metal; the moments lower that metal by about 40 meV per Sc atom), α-Ga and fcc Al.", "Our list of phases has no other structure of this formula, so none was compared.", "r²SCAN can give a metal moments that are too large, or that the real one lacks, and can choose the wrong order."], "values": {"formation_energy_eV_per_atom": -0.291, "energy_above_hull_meV_per_atom": 42, "cohesive_energy_eV_per_atom": 4.15, "band_gap_eV": 0.0, "states_at_fermi_level_per_eV_per_atom": 0.72, "unenhanced_sommerfeld_coefficient_mJ_per_K2_per_mol_of_atoms": 1.7, "density_g_per_cm3": 3.38, "volume_Å3_per_atom": 21.65, "magnetic_order": "ferromagnetic", "kind_of_order_is_decided_in_this_method": true, "net_moment_μB_per_formula_unit": 5.42, "dimensions_of_bonding": 3, "is_polar": false, "nearest_neighbours_Å": {"Sc–Ga": 3.11, "Sc–Sc": 3.11, "Sc–Al": 3.13}, "neighbours": {"Sc1": "8 Sc at 3.11 Å and 4 Ga at 3.13 Å [cuboctahedron]", "Sc2": "8 Sc (4 at 3.13 and 4 at 3.14 Å) and 4 Al at 3.14 Å [cuboctahedron]", "Sc3": "4 Al at 3.13 Å and 8 Sc (4 at 3.13 and 4 at 3.14 Å) [cuboctahedron]", "Sc4": "8 Sc (2 at 3.11 and 6 at 3.13 Å), 2 Ga at 3.11 Å and 2 Al at 3.14 Å [cuboctahedron]", "Ga": "12 Sc (8 at 3.11 and 4 at 3.13 Å) [cuboctahedron]", "Al": "12 Sc (4 at 3.13 and 8 at 3.14 Å) [cuboctahedron]"}, "lowest_mixture_of_other_formulas": [{"formula": "Sc3Al", "space_group": "P6_3/mmc", "share_of_atoms": 0.667, "formation_energy_eV_per_atom": -0.295, "structure_is_from": "the Materials Project"}, {"formula": "Sc2Ga", "space_group": "P6_3/mmc", "share_of_atoms": 0.25, "formation_energy_eV_per_atom": -0.543, "structure_is_by_analogy": true}, {"formula": "Sc", "share_of_atoms": 0.083}], "energy_above_that_mixture_meV_per_atom": 42}, "structure": {"cell": {"a": 4.423, "c": 13.278}, "sites": [["Sc", "1a", 0, 0, 0], ["Sc", "2e", 0, 0.5, 0.5], ["Sc", "2g", 0, 0, 0.3318], ["Sc", "4i", 0, 0.5, 0.1646], ["Ga", "1c", 0.5, 0.5, 0], ["Al", "2h", 0.5, 0.5, 0.3324]], "relaxed_in": "r²SCAN", "before_relaxation": {"source": "a calculated one from the Alexandria database", "space_group": "P4/mmm", "cell": {"a": 4.411, "c": 13.24}, "sites": [["Sc", "1a", 0, 0, 0], ["Sc", "2e", 0, 0.5, 0.5], ["Sc", "2g", 0, 0, 0.3324], ["Sc", "4i", 0, 0.5, 0.1652], ["Ga", "1c", 0.5, 0.5, 0], ["Al", "2h", 0.5, 0.5, 0.3326]]}}, "notes_on_the_results": {"notes": ["The relaxed crystal is itself among the listed phases, one from Alexandria."]}, "run_times": {"relaxation_and_ground_state": ["The learned potential PET-MAD, first guess at the structure, which DFT may not use (12 atoms): 13 s on 4 vCPUs (AMD EPYC).", "r²SCAN single point, 11 runs (12 atoms): from 11 s (32 k-points, spin-polarised) to 31 s (243 k-points, spin-polarised, light settings) on 4 vCPUs (AMD EPYC), summing to 4.1 min.", "r²SCAN single point, 13 runs (spin-polarised): from 13 s (12 atoms, 243 k-points, light settings) to 94 s (24 atoms, 100 k-points, light settings) on 16 vCPUs (AMD EPYC), summing to 8.9 min.", "r²SCAN relaxation, 3 runs (12 atoms, 144 k-points, spin-polarised): from 12 s (4 steps) to 18 s (2 steps) on 16 vCPUs (AMD EPYC), summing to 43 s.", "r²SCAN single point with band energies (12 atoms, 384 k-points, bands at 111 k-points, spin-polarised): 20 s on 16 vCPUs (AMD EPYC).", "Together these used 3.0 vCPU-hours."]}}